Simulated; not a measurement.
{"material": "amorphous SiO₂/largely crystalline HfO₂ with an oxide layer of 50% B and 50% Sr", "family": "dipole layers between amorphous silica and largely crystalline hafnia", "design": {"dopant": "B", "codopant": "Sr", "share": 50}, "added_cations_1e14_per_cm2": {"B": 3.63, "Sr": 3.63}, "method": "Learned potentials made this structure. NEP89 quenched the two films, and PET-MAD relaxed them, and then, with every mass set to 25 u, melted the middle of the stack at 5000 K, held it at 3200 K for 4.5 ps, cooled it to 1400 K in 9 ps and then to 100 K, and relaxed it. r²SCAN at 500 eV (PAW, Γ point, dipole correction) then relaxed it for up to 12 steps, towards 0.12 eV/Å. Atoms tagged 0 stayed where the potentials put them, and those tagged 2 moved as one body. The undoped stacks' and crystalline oxides' values were calculated beforehand in the DFT code, with the same PAW files. A threshold shift is the vacuum step of a blank, which is the same stack with a layer of HfO₂, less this stack's.", "check_against_measurements": "This method missed its check: for six elements, differences between mean shifts were 0.32 V off, where 0.25 was allowed and predicting no change gives 0.44. That supports a large change's direction, and not its size. The other quantities are unchecked. No measured shift was compared for B. Measured with Sr alone, in other stacks: the most negative of five caps of unknown dose (Kirsch et al., Applied Physics Letters, 2008), whose shifts were 0.25 to 0.6 V in size (Sivasubramani et al., VLSI Symposium 2007).", "limits": "There is no silicon channel, gate metal or fixed charge, and the layer was put at the interface by hand. The potentials have no explicit long-range electrostatics. PET-MAD's energies favour large dipoles more than r²SCAN's do, so it probably exaggerates differences between layers. The slab's free faces can set its gap. The melt's height is fixed by an assumed volume for each oxide, which the added thickness mostly repeats.", "note": "This is one small glass. Its step scatters from glass to glass by 0.6 to 1.2 V, depending on the layer, so only the mean of many is a prediction. A state's shares are as the DFT code divides it among the atoms, and another division would give other shares.", "zero_of_the_shifts": "The blank only adds HfO₂ to HfO₂, which should shift nothing, yet its vacuum step lies 0.26 ± 0.05 V from that of the stack with no layer, for an unknown cause. So the zero of these shifts is unsure by about that much, and those from the blank were mostly more negative than the measured ones.", "threshold_shift_of_all_cells_V": {"mean": -0.779, "standard_error": 0.09, "cells": 127, "mean_from_the_stack_with_no_layer": -0.516}, "r2SCAN": {"vacuum_step_hafnia_less_silica_eV": -1.754, "slab_gap_eV": 3.45, "highest_filled_state_shares": {"Si": 0.04, "O": 0.93, "Hf": 0.0, "B": 0.0, "Sr": 0.03}, "lowest_empty_state_shares": {"Si": 0.0, "O": 0.39, "Hf": 0.61, "B": 0.0, "Sr": 0.0}, "threshold_shift_V": 0.487, "largest_force_left_eV_per_angstrom": 0.117, "dopants": {"B": {"effective_coordination_number": 3.16, "oxygen_bond_angstrom": 1.397, "share_of_its_oxygens_on_Si": 0.27, "share_of_its_oxygens_on_Hf": 0.55}, "Sr": {"effective_coordination_number": 5.03, "oxygen_bond_angstrom": 2.49, "share_of_its_oxygens_on_Si": 0.42, "share_of_its_oxygens_on_Hf": 0.58}}, "Si_O_Si_bridges": 44, "oxygens_on_one_Si": 8, "O_O_bonds": 0}, "structure_from_the_learned_potentials": {"cell_angstrom": [10.5, 10.5, 29.0], "elements": "Si O Si O O O O O O Si O O Si O O O Si O O O Si O O O Si O O O O O Si O Si Si Si Si Si Si O O O O O Si Si O O O Si O O Si O Si Si O O Si O Si O O O O Si O O O O O Si O O O O Hf O O O O Hf O O Hf O Hf Hf O O O O O Hf O Hf O Hf O Hf Hf Hf O Hf O Hf O Hf O Hf O O Hf O O Hf O Hf O O O O O O Hf Hf Hf Hf O O O O Hf O O O O O O O O O Hf O O O B B Sr O Sr B O O Sr B Sr O O O O O O", "tags": "110101100111101110000000111110101111000111001001001010011001101110010001122221121222121211112112111212122211222112112211121112211222222211112212111111111111111111", "positions_angstrom": [[7.593, 0.524, 13.508], [9.892, 1.75, 10.755], [9.562, 9.841, 6.636], [6.031, 5.857, 14.645], [8.583, 8.67, 6.028], [3.857, 5.885, 16.272], [4.298, 2.938, 11.884], [3.155, 3.699, 8.191], [9.185, 4.072, 5.931], [6.183, 7.408, 15.041], [1.286, 0.055, 9.812], [0.739, 8.332, 12.309], [7.935, 7.687, 9.748], [2.905, 9.26, 7.923], [3.628, 9.509, 10.496], [5.574, 3.624, 9.709], [2.42, 9.362, 9.512], [1.441, 1.63, 7.626], [7.373, 2.01, 6.11], [2.531, 6.176, 7.641], [7.741, 3.559, 6.562], [5.068, 5.57, 7.92], [2.299, 7.861, 5.7], [6.284, 1.317, 8.382], [0.98, 1.387, 10.682], [1.528, 2.762, 9.939], [9.422, 8.296, 10.145], [5.001, 8.359, 15.757], [8.336, 6.796, 12.514], [8.574, 0.166, 7.653], [7.453, 8.195, 12.419], [7.752, 3.458, 8.218], [5.302, 4.839, 13.673], [6.75, 2.645, 9.216], [4.731, 4.24, 10.929], [8.713, 2.496, 11.531], [7.122, 0.737, 7.125], [2.515, 6.272, 6.023], [0.587, 4.054, 7.646], [8.167, 9.626, 12.789], [6.036, 0.882, 12.986], [3.665, 5.224, 10.141], [2.121, 0.061, 5.722], [1.067, 1.28, 6.058], [8.93, 5.71, 11.393], [4.037, 5.784, 5.546], [10.129, 0.573, 5.723], [1.532, 7.982, 9.837], [3.575, 5.255, 8.475], [0.416, 9.106, 7.147], [5.446, 5.185, 12.076], [7.108, 8.424, 6.727], [8.5, 1.788, 12.973], [5.492, 5.781, 6.36], [1.964, 9.177, 6.597], [6.918, 8.273, 10.892], [6.322, 8.136, 13.592], [1.657, 3.068, 8.363], [7.347, 8.009, 8.286], [5.004, 2.14, 13.235], [8.084, 6.068, 10.032], [6.373, 9.893, 6.567], [3.715, 4.87, 14.09], [5.723, 8.062, 18.014], [0.311, 7.712, 10.829], [0.985, 2.749, 5.348], [1.237, 5.369, 5.475], [7.419, 2.233, 10.618], [6.233, 7.219, 6.094], [6.572, 4.59, 6.034], [0.334, 4.105, 6.046], [8.912, 4.126, 11.775], [5.172, 10.244, 17.219], [2.292, 8.145, 21.831], [0.529, 3.212, 23.646], [4.041, 7.032, 22.118], [5.787, 5.625, 21.632], [0.596, 9.96, 19.601], [2.426, 10.272, 17.94], [7.545, 0.405, 23.583], [5.832, 8.995, 19.907], [4.037, 3.216, 23.644], [0.536, 0.403, 23.589], [4.035, 1.781, 22.12], [10.221, 5.576, 16.294], [0.541, 7.029, 22.124], [9.36, 3.323, 19.512], [7.533, 3.215, 23.642], [7.482, 2.662, 19.96], [2.302, 2.313, 18.051], [9.339, 10.223, 17.857], [4.062, 7.406, 20.058], [9.284, 4.364, 23.219], [9.231, 7.642, 18.101], [5.649, 3.555, 19.566], [2.28, 0.368, 21.634], [9.259, 9.078, 19.519], [0.829, 10.358, 16.116], [3.951, 1.089, 18.364], [2.283, 4.364, 23.219], [2.358, 8.846, 19.638], [5.785, 2.896, 21.824], [0.171, 6.068, 18.229], [4.034, 5.656, 23.586], [0.531, 1.778, 22.117], [4.047, 8.464, 23.646], [7.462, 6.563, 18.09], [0.701, 7.434, 19.872], [5.786, 4.366, 23.213], [7.541, 8.464, 23.644], [5.792, 8.148, 21.823], [3.924, 6.145, 18.309], [0.54, 2.099, 19.999], [9.284, 5.624, 21.639], [2.146, 3.654, 19.58], [9.638, 2.357, 17.83], [9.294, 9.617, 23.215], [9.295, 8.146, 21.831], [5.916, 5.274, 18.382], [0.962, 7.468, 16.505], [7.406, 7.43, 19.962], [0.546, 8.461, 23.652], [0.38, 4.617, 19.732], [2.204, 8.954, 16.259], [0.547, 0.841, 18.029], [7.536, 1.78, 22.113], [5.794, 9.614, 23.214], [8.729, 5.076, 18.53], [2.105, 5.276, 18.203], [5.788, 0.372, 21.632], [7.532, 5.657, 23.591], [7.541, 7.031, 22.119], [4.038, 0.405, 23.588], [2.282, 2.892, 21.834], [9.29, 0.371, 21.628], [2.277, 5.62, 21.636], [3.737, 1.625, 14.039], [4.125, 10.016, 19.731], [3.925, 4.623, 19.734], [7.75, 0.308, 15.076], [0.535, 5.653, 23.596], [2.292, 9.614, 23.22], [5.45, 2.418, 17.965], [9.283, 2.899, 21.826], [1.763, 5.48, 15.08], [5.298, 8.922, 17.002], [0.626, 6.323, 15.538], [3.24, 10.053, 12.655], [10.49, 6.126, 11.135], [1.913, 3.167, 13.531], [1.012, 7.895, 13.605], [0.167, 7.058, 14.282], [2.946, 7.939, 17.925], [7.466, 1.19, 17.312], [3.114, 5.474, 15.246], [9.318, 8.907, 15.732], [7.386, 7.382, 16.113], [1.574, 1.3, 12.157], [4.045, 2.169, 20.068], [5.877, 3.343, 13.926], [2.118, 8.468, 14.235], [7.432, 10.028, 19.547]]}, "structure_after_r2SCAN": {"cell_angstrom": [10.5, 10.5, 29.0], "elements": "Si O Si O O O O O O Si O O Si O O O Si O O O Si O O O Si O O O O O Si O Si Si Si Si Si Si O O O O O Si Si O O O Si O O Si O Si Si O O Si O Si O O O O Si O O O O O Si O O O O Hf O O O O Hf O O Hf O Hf Hf O O O O O Hf O Hf O Hf O Hf Hf Hf O Hf O Hf O Hf O Hf O O Hf O O Hf O Hf O O O O O O Hf Hf Hf Hf O O O O Hf O O O O O O O O O Hf O O O B B Sr O Sr B O O Sr B Sr O O O O O O", "tags": "110101100111101110000000111110101111000111001001001010011001101110010001122221121222121211112112111212122211222112112211121112211222222211112212111111111111111111", "positions_angstrom": [[7.485, 0.61, 13.434], [10.003, 1.782, 10.933], [9.562, 9.841, 6.636], [5.827, 6.027, 14.573], [8.583, 8.67, 6.028], [3.672, 6.251, 16.047], [4.258, 2.953, 11.902], [3.155, 3.699, 8.191], [9.185, 4.072, 5.931], [5.953, 7.605, 14.847], [1.351, 0.073, 9.85], [0.689, 8.546, 12.13], [7.921, 7.72, 9.729], [2.905, 9.26, 7.923], [3.666, 9.394, 10.458], [5.588, 3.602, 9.762], [2.428, 9.339, 9.505], [1.441, 1.63, 7.626], [7.373, 2.01, 6.11], [2.531, 6.176, 7.641], [7.741, 3.559, 6.562], [5.068, 5.57, 7.92], [2.299, 7.861, 5.7], [6.284, 1.317, 8.382], [1.085, 1.405, 10.745], [1.548, 2.768, 9.936], [9.397, 8.351, 10.052], [4.802, 8.653, 15.479], [8.222, 6.866, 12.508], [8.574, 0.166, 7.653], [7.36, 8.264, 12.351], [7.752, 3.458, 8.218], [5.151, 4.916, 13.662], [6.76, 2.642, 9.218], [4.686, 4.241, 10.931], [8.75, 2.552, 11.542], [7.122, 0.737, 7.125], [2.515, 6.272, 6.023], [0.587, 4.054, 7.646], [8.08, 9.672, 12.809], [5.965, 0.985, 12.864], [3.647, 5.227, 10.129], [2.121, 0.061, 5.722], [1.067, 1.28, 6.058], [8.885, 5.776, 11.416], [4.037, 5.784, 5.546], [10.129, 0.573, 5.723], [1.501, 7.972, 9.74], [3.575, 5.255, 8.475], [0.416, 9.106, 7.147], [5.357, 5.218, 12.073], [7.108, 8.424, 6.727], [8.433, 1.858, 12.979], [5.492, 5.781, 6.36], [1.964, 9.177, 6.597], [6.9, 8.376, 10.817], [6.075, 8.239, 13.356], [1.657, 3.068, 8.363], [7.347, 8.009, 8.286], [4.947, 2.224, 13.253], [8.047, 6.112, 10.05], [6.373, 9.893, 6.567], [3.553, 4.893, 14.07], [5.509, 8.379, 17.738], [0.274, 7.782, 10.736], [0.985, 2.749, 5.348], [1.237, 5.369, 5.475], [7.526, 2.22, 10.562], [6.233, 7.219, 6.094], [6.572, 4.59, 6.034], [0.334, 4.105, 6.046], [8.877, 4.189, 11.785], [4.907, 10.546, 16.934], [2.075, 8.51, 21.537], [0.312, 3.576, 23.352], [3.824, 7.396, 21.824], [5.57, 5.99, 21.338], [0.364, 10.301, 19.369], [2.177, 10.626, 17.727], [7.328, 0.77, 23.289], [5.602, 9.341, 19.614], [3.82, 3.58, 23.351], [0.319, 0.767, 23.295], [3.818, 2.145, 21.826], [10.032, 5.903, 16.069], [0.324, 7.393, 21.831], [9.152, 3.666, 19.223], [7.316, 3.579, 23.348], [7.269, 2.998, 19.663], [2.101, 2.68, 17.684], [9.144, 10.558, 17.598], [3.867, 7.764, 19.788], [9.067, 4.729, 22.925], [9.018, 7.979, 17.846], [5.429, 3.883, 19.28], [2.063, 0.733, 21.34], [9.035, 9.421, 19.262], [0.665, 10.721, 15.831], [3.73, 1.432, 18.056], [2.066, 4.728, 22.926], [2.139, 9.223, 19.388], [5.568, 3.261, 21.53], [-0.025, 6.412, 17.986], [3.817, 6.02, 23.292], [0.314, 2.143, 21.823], [3.831, 8.828, 23.352], [7.26, 6.887, 17.844], [0.494, 7.78, 19.607], [5.569, 4.73, 22.92], [7.324, 8.829, 23.35], [5.575, 8.513, 21.529], [3.732, 6.498, 18.071], [0.347, 2.435, 19.693], [9.067, 5.989, 21.345], [1.951, 3.988, 19.265], [9.439, 2.709, 17.54], [9.077, 9.981, 22.921], [9.078, 8.511, 21.537], [5.717, 5.602, 18.138], [0.789, 7.8, 16.303], [7.197, 7.784, 19.696], [0.329, 8.826, 23.358], [0.184, 4.944, 19.46], [2.026, 9.282, 16.029], [0.32, 1.173, 17.775], [7.32, 2.145, 21.819], [5.577, 9.978, 22.921], [8.527, 5.41, 18.276], [1.917, 5.628, 17.944], [5.572, 0.736, 21.338], [7.315, 6.022, 23.298], [7.324, 7.396, 21.825], [3.821, 0.77, 23.294], [2.065, 3.257, 21.54], [9.073, 0.736, 21.334], [2.061, 5.985, 21.342], [3.772, 1.636, 14.145], [3.917, 10.381, 19.464], [3.718, 4.963, 19.477], [7.525, 0.42, 15.003], [0.318, 6.018, 23.302], [2.076, 9.978, 22.926], [5.231, 2.76, 17.676], [9.066, 3.263, 21.532], [1.596, 5.748, 14.904], [5.085, 9.231, 16.719], [0.472, 6.616, 15.318], [3.528, 10.054, 12.587], [10.432, 6.229, 11.16], [1.797, 2.93, 13.893], [0.927, 8.157, 13.423], [0.05, 7.348, 14.088], [2.775, 8.311, 17.689], [7.262, 1.52, 17.078], [2.932, 5.7, 15.078], [9.153, 9.135, 15.528], [7.181, 7.655, 15.882], [1.762, 1.311, 12.183], [3.796, 2.512, 19.761], [5.773, 3.444, 13.975], [2.029, 8.712, 14.066], [7.204, 10.372, 19.249]]}, "run_times": ["melt and quench of 2 cells with the learned potential PET-MAD, 64 runs (162 atoms): 2,868 to 6,389 s each on 4 vCPUs (AMD EPYC).", "r²SCAN relaxation, 128 runs (162 atoms): 114 to 1,656 s each on 16 vCPUs (AMD EPYC, Intel Xeon).", "HSE06 single point, 4 runs (162 atoms): 556 to 766 s each on 16 vCPUs (AMD EPYC, Intel Xeon)."]}